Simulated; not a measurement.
{"formula": "Y4RuCu2In", "space_group": "R-3m", "property": "Bader charges", "method": {"name": "r²SCAN, with Bader's analysis of the density", "program": "our DFT code", "known_error": "In our tests on over 100 crystals, our DFT code's and VASP's mean charges of an element differed by 0.01 e in the median, and by about 0.3 e at most, in perchlorates, where our DFT code's match a calculation with all the electrons."}, "notes": ["A Bader charge is not an oxidation state: in a salt it's usually smaller, and in an alloy it also counts how the atoms share the space.", "Our own script averages the atoms' charges, and gives any maximum of the density on a bond between two like atoms of a non-metal or metalloid to those atoms.", "Electrons between the atoms, as in an electride, count as an atom's unless the density has a maximum there."], "values": {"mean_charges_e": {"Y": 1.5, "Ru": -2.28, "Cu": -1.14, "In": -1.45}, "mean_basin_volumes_Å3": {"Y": 16.5, "Ru": 31.1, "Cu": 23.4, "In": 32.1}}, "structure": {"cell": {"a": 4.993, "c": 24.434}, "sites": [["Y", "6c", 0, 0, 0.1155], ["Y", "6c", 0, 0, 0.3678], ["Ru", "3a", 0, 0, 0], ["Cu", "6c", 0, 0, 0.2439], ["In", "3b", 0, 0, 0.5]], "relaxed_in": "r²SCAN", "starting_structure": "a calculated one from the Alexandria database"}, "ground_state": {"method": "r²SCAN", "program": "our DFT code", "energy_above_hull_meV_per_atom": 27, "magnetic_order": "none"}, "run_times": {"this_property": ["Our DFT code, r²SCAN single point with Bader charges (8 atoms, 500 k-points): 18 s on 4 vCPUs (AMD EPYC)."]}}